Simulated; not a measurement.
{"formula": "Au4Sn2BiSb", "space_group": "I4/mmm", "property": "Mössbauer parameters", "of": {"nucleus": "121Sb"}, "method": {"name": "r²SCAN", "program": "dft", "known_error": "In our tests its isomer shifts missed 16 measured ones by 0.5 mm/s on average, and its quadrupole couplings missed 83 measured ones of various elements, three of them Sb's, by 10% in the median."}, "notes": ["The parameters are for atoms at rest. Velocities are for the γ ray of 37.13 keV. The coupling is eQVzz, for the ground level's tabulated quadrupole moment Q of −543 mb (Stone, IAEA, INDC(NDS)-0833, 2021).", "The isomer shift is against InSb, from the density at the nucleus by a straight line that is fitted to the measured shifts of 16 sites. In our tests that line put InSb itself at +0.47 mm/s, and not at zero. How well it ranks similar crystals hasn't been tested.", "Spin–orbit coupling is left out, which can move the gradients at and beside Au, Sn, Bi and Sb. In our tests it moved some heavy elements' by next to nothing, and Bi's in Bi₂Se₃ by over half."], "values": {"sites": {"Sb": {"isomer_shift_mm_per_s": -1.93, "quadrupole_coupling_mm_per_s": null}}}, "structure": {"cell": {"a": 5.743, "c": 11.514}, "sites": [["Au", "4c", 0, 0.5, 0], ["Au", "4e", 0, 0, 0.2551], ["Sn", "4d", 0, 0.5, 0.25], ["Bi", "2a", 0, 0, 0], ["Sb", "2b", 0, 0, 0.5]], "relaxed_in": "r²SCAN", "starting_structure": "a calculated one from the Alexandria database"}, "ground_state": {"method": "r²SCAN", "program": "dft", "energy_above_hull_meV_per_atom": 42, "magnetic_order": "none"}, "notes_on_the_results": {"notes": ["At Sb the calculation gives a quadrupole coupling eQVzz of +0.18 mm/s, from Vzz = −0.42 along c (towards a neighbouring Au) and η = 0.01 (a coarser mesh of k-points changes it by 0.32 mm/s), with Vzz in 10²¹ V/m². The mesh changes the quadrupole coupling by more than its size, so it isn't given as a value.", "By Löwdin's projections, Sb's valence shell holds 1.85 s and 3.40 p electrons, of which the p orbital along the axis of Vzz holds 1.13 electrons, and the two across it 1.13 each on average. These counts move charge from anions to cations, so they compare only between sites with like neighbours, and to about 0.03 electron. In our tests an imbalance of under 0.2 electron followed the gradient poorly. In a few test crystals an s electron was worth about −19 mm/s of shift, and a p electron +1.", "The remaining notes are on the crystal's structure and ground state.", "The crystal's relaxation began in space group Fmmm with 8 atoms in the primitive cell, and ended within 0.03 Å of the higher symmetry of space group I4/mmm."]}, "run_times": {"this_property": ["r²SCAN single point with electric field gradients, 2 runs (8 atoms): 14 s (972 k-points) and 23 s (1,960 k-points) on 16 vCPUs (AMD EPYC).", "r²SCAN single point (8 atoms, 432 k-points): 35 s on 4 vCPUs (AMD EPYC).", "Together these used 12 vCPU-minutes."]}}